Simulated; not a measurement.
{"formula": "Ba3Sr2Au2", "space_group": "C2/m", "property": "Mössbauer parameters", "of": {"nucleus": "197Au"}, "method": {"name": "r²SCAN", "program": "dft", "known_error": "Those of linear gold(I) were 11 to 38% too small, and those of square-planar gold(III) up to 1.9 mm/s off, most of all where the measured one is near zero. These runs use the DFT code's usual PAW data, as the ground state did."}, "notes": ["The hyperfine field rests on the calculated magnetic order, leaves out its orbital and dipolar parts, which can be as large, and isn't given as a value. It has hardly been tested at this nucleus, and may be several times off.", "Spin–orbit coupling is left out, which can move the gradients at and beside Au. In our tests it moved some heavy elements' by next to nothing, and Bi's in Bi₂Se₃ by over half.", "The gradients are those of the magnetic state, whose order, uneven filling of the orbitals or slight distortion can give a site a gradient or an asymmetry that the structure's symmetry forbids.", "The line was fitted to shifts from −1.47 to +2.45 mm/s, so one outside that range may be further off."], "caution": "The crystal's structure or ground state is in some doubt; see the notes after the results.", "structure": {"cell": {"a": 14.807, "b": 4.348, "c": 10.86, "beta": 118.19}, "sites": [["Ba", "2a", 0, 0, 0], ["Ba", "4i", 0.1148, 0, 0.4249], ["Sr", "4i", 0.314, 0, 0.1923], ["Au", "4i", 0.3215, 0, 0.7534]], "relaxed_in": "r²SCAN", "starting_structure": "a calculated one from the Alexandria database"}, "values": {"sites": {"Au": {"isomer_shift_mm_per_s": null, "quadrupole_splitting_mm_per_s": 0.64, "Vzz_1e21_V_per_m2": 5.67, "asymmetry": 0.66, "Vzz_axis": "along b", "contact_hyperfine_field_T": null}}}, "ground_state": {"method": "r²SCAN", "program": "dft", "energy_above_hull_meV_per_atom": null, "magnetic_order": "ferromagnetic", "kind_of_order_is_decided_in_this_method": false}, "notes_on_the_results": {"notes": ["The parameters are for atoms at rest. Velocities are for the γ ray of 77.3 keV. The splitting has the sign of eQVzz, for the ground level's tabulated quadrupole moment Q of +547 mb (Stone, IAEA, INDC(NDS)-0833, 2021).", "At Au the isomer shift comes out as +7.57 mm/s.", "At Au the calculation gives a contact hyperfine field of +36.9 T, counted as positive along the crystal's net spin moment.", "By Löwdin's projections in the DFT code, Au's d orbitals hold 9.69 electrons, and dxy + dx²−y² − (dxz + dyz)/2 − dz² is 0.00, with z along the axis of Vzz. These counts move charge from anions to cations, so they compare only between sites with like neighbours, and to about 0.03 electron. A positive imbalance makes Vzz more positive, but uneven p orbitals, which aren't counted, often outweigh it.", "The isomer shift is against a source in Pt, from the density at the nucleus by a straight line that is fitted to the measured shifts of 12 sites. It misses those by nearly a fifth of their range, so the shift isn't given as a value.", "The remaining notes are on the crystal's structure and ground state.", "The magnetic order is undecided, since no order with opposed spins was tried. DFT often gives a metal weak moments that the real one lacks, so this one's may not be real.", "We don't give the energy above the hull, which is in doubt."]}, "run_times": {"this_property": ["r²SCAN single point with electric field gradients (7 atoms, 1,458 k-points, spin-polarised): 7.9 min on 16 vCPUs (Intel Xeon).", "r²SCAN single point with electric field gradients on a coarser k-mesh as a check (7 atoms, 735 k-points, spin-polarised): 2.3 min on 16 vCPUs (Intel Xeon).", "r²SCAN single point (7 atoms, 288 k-points, spin-polarised): 60 s on 16 vCPUs (AMD EPYC).", "Together these used 3.0 vCPU-hours."]}}